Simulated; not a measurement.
{"formula": "In3Sn", "space_group": "C2/m", "property": "orbital make-up of the electronic states", "method": {"name": "r²SCAN, with Löwdin's projections of the states", "program": "our DFT code", "known_error": "In our tests on 61 crystals, our DFT code and VASP agreed within 0.05 eV on a centre and 1 point on a share nine times in ten, but another choice of orbitals often changes a share by 10 to 60% of itself, and typically moves a centre by 0.1 eV, or by 0.3 for an early metal's d and 0.7 for a metal's p."}, "notes": ["Our DFT code projects the states on free atoms' orbitals, made orthogonal by Löwdin's method, and our own script averages over energy, so counts and shares are approximate.", "A shell's centre is the mean energy of the middle 80% of its filled states, over all its element's atoms, and its marks are the means around their 10% and 90% points. Its count includes its share of the bonds, so a formally empty shell has one too.", "Energies are from the Fermi level, and states are counted down to −17 eV. A shell may have gaps between its marks, so its centre is a mean and needn't be a level. Weight in a distant band can pull a mark far out, and the centre too.", "Densities of states are of both spins, and are converged to about 5%, except beside narrow peaks and in dips. Those at the Fermi level are averaged over about 0.1 eV, so beside a steep edge they take in its tail.", "The rest of the states lies in shells that aren't named, such as most elements' outer s, or in no orbital, as between the atoms.", "These states are calculated without spin–orbit coupling, which would split In 5p and Sn 5p.", "The remaining notes are on the crystal's structure and ground state.", "r²SCAN puts grey tin, the reference for Sn, about 0.1 eV per atom too far below white tin, the metal (against the real difference in Mehl et al., arXiv:2010.07168). So a metal's formation energy can be about 0.1 eV too high for each Sn atom, as our fit to measured intermetallics also finds, with a wide scatter. That changes its energy above the hull only where elemental Sn is a competing phase."], "values": {"filled_shells": {"In 5s": {"electrons_per_atom": 1.3, "centre_eV": -4.48, "lower_mark_eV": -8.4, "upper_mark_eV": -1.0}, "In 5p": {"electrons_per_atom": 1.7, "centre_eV": -3.77, "lower_mark_eV": -8.4, "upper_mark_eV": -0.6}, "Sn 5s": {"electrons_per_atom": 1.6, "centre_eV": -6.44, "lower_mark_eV": -9.6, "upper_mark_eV": -1.8}, "Sn 5p": {"electrons_per_atom": 2.3, "centre_eV": -3.1, "lower_mark_eV": -7.5, "upper_mark_eV": -0.5}}, "states_at_the_fermi_level_per_eV_per_atom": 0.45, "mean_states_per_eV_per_atom_in_ranges_from_the_fermi_level": {"−1.5 to 0 eV": 0.46, "−0.3 to 0 eV": 0.47, "0 to 0.3 eV": 0.47, "0 to 1.5 eV": 0.48}, "shares_at_the_fermi_level_percent": {"In 5p": 45, "Sn 5p": 25, "In 5s": 22, "Sn 5s": 5, "the rest": 3}, "states_at_the_fermi_level_per_eV_per_atom_of_its_element": {"In 5s": 0.13, "In 5p": 0.27, "Sn 5s": 0.091, "Sn 5p": 0.45}}, "structure": {"cell": {"a": 10.886, "b": 3.255, "c": 6.031, "beta": 95.2}, "sites": [["In", "2a", 0, 0, 0], ["In", "4i", 0.2491, 0, 0.7521], ["Sn", "2d", 0, 0.5, 0.5]], "relaxed_in": "r²SCAN", "starting_structure": "a calculated one from the Alexandria database"}, "ground_state": {"method": "r²SCAN", "program": "our DFT code", "energy_above_hull_meV_per_atom": 72, "magnetic_order": "none"}, "notes_on_the_results": {"notes": ["Within 1.5 eV of the Fermi level the density of states, per eV and atom and averaged over about 0.1 eV, is highest (0.52) at −1.45 eV. Within 1.5 eV of the Fermi level it is lowest (0.41) at −0.55 eV."]}, "run_times": {"this_property": ["Our DFT code, r²SCAN single point with density of states (4 atoms, 726 k-points, 4,851-point k-mesh for the density of states): 22 s on 16 vCPUs (AMD EPYC)."]}}